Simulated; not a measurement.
{"formula": "SmFe3(BO3)4", "space_group": "R32", "property": "electric field gradients and quadrupole couplings", "method": {"name": "r²SCAN+U (U = 2.5 eV on Fe)", "program": "our DFT code", "known_error": "In our tests on 74 crystals, none a known magnet or with a U, 83 quadrupole couplings lay typically 10% from the measured ones, but small ones can be far off, and in four salts with nearly degenerate d orbitals Fe's Mössbauer splittings were mostly 1.6 to 3 times too large."}, "notes": ["The gradients are for atoms at rest. Vzz is the tensor's principal value of largest size. A coupling is the size of eQVzz/h, for the isotope's tabulated quadrupole moment Q (Stone, IAEA, INDC(NDS)-0833, 2021). A site's number counts its element's sites in the structure's order.", "The gradients are those of the magnetic state, whose order, uneven filling of the orbitals or slight distortion can give a site a gradient or an asymmetry that the structure's symmetry forbids. Where it makes a site's atoms differ, the largest is given. An NQR line leaves out the hyperfine field of that order, which would split it.", "Any hyperfine field from the 4f moments of Sm is left out.", "The remaining notes are on the crystal's structure and ground state.", "Sm is calculated as trivalent, with its 4f electrons held in the core, so their moment and levels are left out. Its PAW file is pslibrary's, regenerated with an added f projector that was set by agreement with VASP.", "Sm's empty 4f level may really lie below the conduction band, and narrow the gap.", "In our tests on oxides, the gap in r²SCAN with a U missed measured ones by 0.5 eV on average, and was about as often too wide as too narrow.", "r²SCAN+U can choose the wrong magnetic order, or give one to a crystal that really has none."], "caution": "Some of these results are doubtful; see the notes after them.", "structure": {"cell": {"a": 9.59, "c": 7.614}, "sites": [["Sm", "3a", 0, 0, 0], ["Fe", "9d", 0.4509, 0, 0], ["B", "3b", 0, 0, 0.5], ["B", "9e", 0.5517, 0, 0.5], ["O", "9e", 0.1437, 0, 0.5], ["O", "9e", 0.4083, 0, 0.5], ["O", "18f", 0.0241, 0.8119, 0.1835]], "relaxed_in": "r²SCAN+U (U = 2.5 eV on Fe)", "starting_structure": "a measured one from the Crystallography Open Database"}, "values": {"sites": {"Sm": {"Vzz_1e21_V_per_m2": null}, "Fe": {"Vzz_1e21_V_per_m2": -1.6, "asymmetry": 0.03}, "B1": {"Vzz_1e21_V_per_m2": 2.82, "asymmetry": 0.0, "Vzz_axis": "along c", "isotope": "11B", "quadrupole_coupling_size_MHz": 2.77, "highest_NQR_line_MHz": 1.38}, "B2": {"Vzz_1e21_V_per_m2": 2.75, "asymmetry": 0.05, "Vzz_axis": "at 88° to its shortest bond (to O)", "isotope": "11B", "quadrupole_coupling_size_MHz": 2.7, "highest_NQR_line_MHz": 1.35}, "O1": {"Vzz_1e21_V_per_m2": -7.47, "asymmetry": 0.49, "isotope": "17O", "quadrupole_coupling_size_MHz": 4.63, "highest_NQR_line_MHz": 1.33}, "O2": {"Vzz_1e21_V_per_m2": -5.76, "asymmetry": 0.72, "isotope": "17O", "quadrupole_coupling_size_MHz": 3.57, "highest_NQR_line_MHz": 0.988}, "O3": {"Vzz_1e21_V_per_m2": -6.17, "asymmetry": 0.89, "isotope": "17O", "quadrupole_coupling_size_MHz": 3.82, "highest_NQR_line_MHz": 1.03}}}, "ground_state": {"method": "r²SCAN+U", "program": "our DFT code", "energy_above_hull_meV_per_atom": 16, "magnetic_order_without_4f_moments": "antiferromagnetic"}, "notes_on_the_results": {"notes": ["In 10²¹ V/m², Vzz comes out as −9.0 (asymmetry 0.00) at Sm. That isn't given as a value, since the 4f electrons are frozen as a round shell, which leaves out their own gradient.", "By Löwdin's projections, B1's p orbital along the axis of Vzz holds 0.51 electrons, and the two across it 0.63 each on average; B2's p orbital along the axis of Vzz holds 0.52 electrons, and the two across it 0.64 each on average. These counts move charge from anions to cations, so they compare only between sites with like neighbours, and to about 0.03 electron. In our tests an imbalance of under 0.2 electron followed the gradient poorly.", "Where the asymmetry is near 1, Vzz's sign and axis say little.", "The remaining notes are on the crystal's structure and ground state.", "Learned potentials relaxed some other structures of this formula and put them higher, and DFT didn't calculate them, so one may still be lower."]}, "run_times": {"this_property": ["Our DFT code, r²SCAN+U single point with electric field gradients (40 atoms, 108 k-points, spin-polarised): 27 s on 16 vCPUs (AMD EPYC).", "Our DFT code, r²SCAN+U single point (40 atoms, 108 k-points, spin-polarised): 35 s on 16 vCPUs (AMD EPYC).", "Together these used 17 vCPU-minutes."]}}